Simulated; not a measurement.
{"formula": "Ti5Ta4Nb2", "space_group": "P-1", "property": "electric field gradients and quadrupole couplings", "method": {"name": "r²SCAN", "program": "dft", "known_error": "In our tests on 74 crystals, none a known magnet or with a U, 83 quadrupole couplings lay typically 10% from the measured ones, but small ones can be far off, and in four salts with nearly degenerate d orbitals Fe's Mössbauer splittings were mostly 1.6 to 3 times too large."}, "notes": ["The gradients are for atoms at rest. Vzz is the tensor's principal value of largest size. A coupling is the size of eQVzz/h, for the isotope's tabulated quadrupole moment Q (Stone, IAEA, INDC(NDS)-0833, 2021). A site's number counts its element's sites in the structure's order.", "Spin–orbit coupling is left out, which can move the gradients at and beside Ta. In our tests it moved some heavy elements' by next to nothing, and Bi's in Bi₂Se₃ by over half.", "The gradients are those of the magnetic state, whose order, uneven filling of the orbitals or slight distortion can give a site a gradient or an asymmetry that the structure's symmetry forbids. Where it makes a site's atoms differ, the largest is given. An NQR line leaves out the hyperfine field of that order, which would split it.", "The remaining notes are on the crystal's structure and ground state.", "r²SCAN can give a metal moments that are too large, or that the real one lacks, and can choose the wrong order."], "caution": "Some of these results are doubtful; see the notes after them.", "structure": {"cell": {"a": 2.809, "b": 7.184, "c": 9.787, "alpha": 92.32, "beta": 95.69, "gamma": 96.99}, "sites": [["Ti", "1a", 0, 0, 0], ["Ti", "2i", -0.0018, 0.8137, 0.4513], ["Ti", "2i", 0.4618, 0.0931, 0.2792], ["Ta", "2i", 0.1995, 0.6362, 0.9085], ["Ta", "2i", 0.2727, 0.4589, 0.3629], ["Nb", "2i", 0.3837, 0.2707, 0.8211]], "relaxed_in": "r²SCAN", "starting_structure": "a calculated one from the Alexandria database"}, "values": {"sites": {"Ti1": {"Vzz_1e21_V_per_m2": -1.29, "asymmetry": 0.9, "isotope": "49Ti", "quadrupole_coupling_size_MHz": 7.72, "highest_NQR_line_MHz": 1.51}, "Ti2": {"Vzz_1e21_V_per_m2": -1.15, "asymmetry": 0.69, "isotope": "49Ti", "quadrupole_coupling_size_MHz": 6.85, "highest_NQR_line_MHz": 1.4}, "Ti3": {"Vzz_1e21_V_per_m2": -0.93, "asymmetry": 0.56, "isotope": "49Ti", "quadrupole_coupling_size_MHz": 5.55, "highest_NQR_line_MHz": 1.15}, "Ta1": {"Vzz_1e21_V_per_m2": -3.58, "asymmetry": 0.8, "isotope": "181Ta", "quadrupole_coupling_size_MHz": 274, "highest_NQR_line_MHz": 54.7}, "Ta2": {"Vzz_1e21_V_per_m2": 7.55, "asymmetry": 0.77, "isotope": "181Ta", "quadrupole_coupling_size_MHz": 579, "highest_NQR_line_MHz": 116}, "Nb": {"Vzz_1e21_V_per_m2": 1.89, "asymmetry": 0.99, "isotope": "93Nb", "quadrupole_coupling_size_MHz": 14.6, "highest_NQR_line_MHz": 2.23}}}, "ground_state": {"method": "r²SCAN", "program": "dft", "energy_above_hull_meV_per_atom": 58, "magnetic_order": "ferrimagnetic", "kind_of_order_is_decided_in_this_method": false}, "notes_on_the_results": {"notes": ["By Löwdin's projections, Nb's d orbitals hold 4.55 electrons, and dxy + dx²−y² − (dxz + dyz)/2 − dz² is −0.01, with z along the axis of Vzz. These counts move charge from anions to cations, so they compare only between sites with like neighbours, and to about 0.03 electron. A positive imbalance makes Vzz more positive, but uneven p orbitals, which aren't counted, often outweigh it.", "At Ti1, Ti2, Ti3, Ta1 and Ta2, a coarser mesh of k-points may change the gradient by up to a quarter, or by 0.04 × 10²¹ V/m² where it is small.", "Where the asymmetry is near 1, Vzz's sign and axis say little.", "The remaining notes are on the crystal's structure and ground state.", "The magnetic order is undecided, since the lowest states are too close to rank with confidence."]}, "run_times": {"this_property": ["r²SCAN single point with electric field gradients, 2 runs (11 atoms, spin-polarised): 89 s (520 k-points) and 2.4 min (1,064 k-points) on 16 vCPUs (AMD EPYC).", "r²SCAN single point (11 atoms, 576 k-points, spin-polarised): 2.2 min on 16 vCPUs (AMD EPYC).", "Together these used 97 vCPU-minutes."]}}